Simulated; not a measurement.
{"formula": "BaAu6Ge", "space_group": "R-3m", "property": "relaxed structure and formation energy", "method": {"name": "r²SCAN", "program": "dft", "known_error": "On alloys and other crystals with few anions or none in our tests, it missed measured formation enthalpies by 0.05 eV per atom and volumes by 1.5% on average. Its competing phases and elements may have used any of our builds. Put on one zero, their energies agreed within 0.13 meV per atom in nine of ten, but about one magnetic run in fifty ended in another state."}, "notes": ["A learned potential took the relaxation's first steps, and DFT finished it. No distortion of lower symmetry was looked for, except any that an order of spins or orbitals brings, so the crystal may be unstable against one.", "The values with spin–orbit coupling rest on a further run, with no atom moved. All the others leave it out.", "The hull is built from a list of measured and predicted phases of these elements, in the same method. Most of those were relaxed by a learned potential and then loosely by DFT, which in a few left the potential's cell as it was.", "In our tests the cohesive energies of 22 transition metals missed by 0.4 eV per atom on average, and a compound carries its elements' errors in proportion.", "The states at the Fermi level are averaged over about 0.1 eV.", "The formation energy is relative to bcc Ba, fcc Au and diamond Ge.", "Our list of phases has no other structure of this formula, so none was compared."], "structure": {"cell": {"a": 6.833, "c": 13.513}, "sites": [["Ba", "3a", 0, 0, 0], ["Au", "18h", 0.1334, 0.8666, 0.2334], ["Ge", "3b", 0, 0, 0.5]], "relaxed_in": "r²SCAN", "before_relaxation": {"source": "a calculated one from the Alexandria database", "space_group": "R-3m", "cell": {"a": 6.921, "c": 13.642}, "sites": [["Ba", "3a", 0, 0, 0], ["Au", "18h", 0.1334, 0.8666, 0.2335], ["Ge", "3b", 0, 0, 0.5]]}}, "values": {"formation_energy_eV_per_atom": -0.322, "energy_above_hull_meV_per_atom": 55, "cohesive_energy_eV_per_atom": 3.63, "band_gap_eV": 0.0, "states_at_fermi_level_per_eV_per_atom": 0.35, "unenhanced_sommerfeld_coefficient_mJ_per_K2_per_mol_of_atoms": 0.82, "density_g_per_cm3": 12.69, "volume_Å3_per_atom": 22.76, "magnetic_order": "none", "formation_energy_with_spin_orbit_eV_per_atom": -0.316, "band_gap_with_spin_orbit_eV": 0.0, "states_at_fermi_level_with_spin_orbit_per_eV_per_atom": 0.36, "dimensions_of_bonding": 3, "is_polar": false, "nearest_neighbours_Å": {"Au–Ge": 2.53, "Ba–Au": 3.53}, "neighbours": {"Ba": "18 Au (6 at 3.53 and 12 at 3.69 Å)", "Au": "1 Ge at 2.53 Å, 5 Au (2 at 2.74, 1 at 2.81 and 2 at 2.98 Å) and 3 Ba (1 at 3.53 and 2 at 3.69 Å)", "Ge": "6 Au at 2.53 Å"}, "lowest_mixture_of_other_formulas": [{"formula": "BaAu5Ge2", "space_group": "Pnma", "share_of_atoms": 0.5, "formation_energy_eV_per_atom": -0.386, "structure_is_from": "the Materials Project"}, {"formula": "Ba2Au17", "space_group": "R-3m", "share_of_atoms": 0.339, "formation_energy_eV_per_atom": -0.313, "structure_is_from": "Alexandria"}, {"formula": "BaAu5", "space_group": "P6/mmm", "share_of_atoms": 0.161, "formation_energy_eV_per_atom": -0.486, "structure_is_from": "the Materials Project"}], "energy_above_that_mixture_meV_per_atom": 55}, "notes_on_the_results": {"notes": ["No lower state came from starting with parallel spins."]}, "run_times": {"relaxation_and_ground_state": ["The learned potential PET-MAD, first guess at the structure, which DFT may not use (8 atoms): 17 s on 4 vCPUs (AMD EPYC).", "r²SCAN single point, 5 runs (8 atoms): from 6 s (175 k-points, light settings) to 22 s (676 k-points) on 4 vCPUs (AMD EPYC), summing to 64 s.", "r²SCAN relaxation (8 atoms, 256 k-points, 4 steps): 13 s on 16 vCPUs (AMD EPYC).", "r²SCAN single point with band energies (8 atoms, 7×7×7 k-mesh, bands at 162 k-points): 15 s on 16 vCPUs (AMD EPYC).", "r²SCAN single point with density of states (8 atoms, 5×5×5 k-mesh, 10×10×10 k-mesh for the density of states): 15 s on 4 vCPUs (AMD EPYC).", "r²SCAN+SOC single point with density of states (8 atoms, 5×5×5 k-mesh, 10×10×10 k-mesh for the density of states): 23 s on 16 vCPUs (AMD EPYC).", "Together these used 20 vCPU-minutes."]}}